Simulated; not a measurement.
{"formula": "LaSbS2Br2", "space_group": "P2_1/c", "property": "point defect", "of": {"defect": "F on S's site", "site": ["S", "4e", 0.1644, 0.0703, 0.8121]}, "method": {"name": "DD-RSH-CAM supercell at one k-point, with the atoms held where r²SCAN+rVV10 left them after a search in PBEsol, and corrected for its size, with a higher spin's energy counted from its closed shell's by a second code", "program": "VASP 6.6.1, with our DFT code for the band gap and the permittivities, our DFT code for the energy of a higher spin against its closed shell, and pydefect 0.10.1 for the correction", "known_error": "Seventeen donors' levels were 0.19 eV from measured ones on average, but the six deeper than 0.1 eV were 0.4 off and the worst 1.7. None of those checks against measurement had a state whose energy was counted from its closed shell's by a second code, as one is here."}, "notes": ["Charges from +1 to −1 were calculated, in a supercell of 96 atoms whose images lie 12.7 Å apart. There, at one mean-value k-point, away from Γ, VASP relaxed 14 defect structures with PBEsol, and then, with r²SCAN+rVV10, the best at each charge that the defect held. A relaxation stops, often at its first step in the second functional, once it is predicted to gain under 4 meV more in the first or 8 meV in the second, and that gain is counted. One that runs out of steps may have up to 50 meV left. The size correction (after Kumagai and Oba) uses a static permittivity of 9.7 to 13.4 by axis. Of three sites it is on the one that is lowest at a charge of +1, by 0.17 and 0.57 eV in PBEsol. Its other charges were started only there, and on another site its levels may differ. Of the four sites that S has, only three were calculated.", "The remaining notes are on the crystal's structure and ground state.", "The gap in r²SCAN+rVV10 is typically 20 to 30% too narrow, by our tests."], "caution": "Some of these results are doubtful; see the notes after them.", "structure": {"cell": {"a": 8.796, "b": 9.226, "c": 17.235, "beta": 104.43}, "sites": [["La", "4e", 0.1125, 0.1307, 0.2354], ["La", "4e", 0.3775, 0.6239, 0.256], ["Sb", "4e", 0.2277, 0.6584, 0.9462], ["Sb", "4e", 0.2328, 0.0464, 0.9569], ["S", "4e", 0.0287, 0.6498, 0.4492], ["S", "4e", 0.1613, 0.6699, 0.8017], ["S", "4e", 0.1644, 0.0703, 0.8121], ["S", "4e", 0.4262, 0.6481, 0.4483], ["Br", "4e", 0.0532, 0.617, 0.1261], ["Br", "4e", 0.3375, 0.5668, 0.6573], ["Br", "4e", 0.3419, 0.1801, 0.6647], ["Br", "4e", 0.4223, 0.1208, 0.3685]], "relaxed_in": "r²SCAN+rVV10", "starting_structure": "a measured one from the Crystallography Open Database"}, "values": {"host_band_gap_eV": 3.49, "stable_charges": null, "transition_levels": [{"charges": "+1/0", "above_valence_band_eV": 1.88, "below_conduction_band_eV": 1.61}, {"charges": "0/-1", "above_valence_band_eV": null, "below_conduction_band_eV": null}]}, "ground_state": {"method": "r²SCAN+rVV10", "program": "our DFT code", "energy_above_hull_meV_per_atom": 0, "magnetic_order": "none"}, "notes_on_the_results": {"notes": ["VASP then ran DD-RSH-CAM on three of the defect's structures and on the perfect cell, with the atoms held. Those are the states that were stable in r²SCAN or might become so, and the hybrid hasn't tested any other charge. The valence-band top is the perfect cell's highest level, moved by r²SCAN's step from its k-point to the true top, and the gap of 3.5 eV is DD-RSH-CAM's by our DFT code. These values leave out spin–orbit coupling, which narrows the ground state's gap by 0.07 eV. DD-RSH-CAM's share of exact exchange falls from 100% at short range to 18% at long range, which is the inverse of the crystal's electronic permittivity, and is half way between at 0.4 Å.", "The study in r²SCAN has these doubts. At a charge of −1, but for the move of the conduction-band bottom to HSE06's, electrons are bound hardly more deeply than in the perfect crystal, if at all, and may lie on the host. So that charge isn't counted. Whether a charge more negative than 0 is stable isn't known, since that turns on an energy that this method can't give. The hybrid ran only on its structures, so a level beside a charge of −1 isn't settled here either.", "As the Fermi level rises through the gap, the defect's charge seems to go from +1 to 0, then −1. (+1/0) lies 1.88 eV above the valence-band top and 1.61 eV below the conduction-band bottom. (0/−1) isn't settled, and came out 2.90 eV above the valence-band top and 0.59 eV below the conduction-band bottom.", "At a charge of +1, it has 2 La at 2.39 to 2.49 Å and 1 Sb at 2.85 Å, where S had 1 Sb at 2.43 Å and 3 La at 2.93 to 3.04 Å (of which 1 La is now 3.91 Å away), and lies 0.7 Å off the site. At a charge of 0, with one unpaired electron and 81% of the atoms' spin on one Sb, it has 2 La at 2.31 to 2.40 Å, where S had 1 Sb at 2.43 Å and 3 La at 2.93 to 3.04 Å (of which 1 La is now 3.87 Å away and 1 Sb is now 3.04 Å away), and lies 0.9 Å off the site. At a charge of −1, with two unpaired electrons and 66% of the atoms' spin on two Sb, it has 2 La at 2.32 to 2.40 Å, where S had 1 Sb at 2.43 Å and 3 La at 2.93 to 3.04 Å (of which 1 La is now 3.84 Å away and 1 Sb is now 3.10 Å away), and lies 0.8 Å off the site.", "Where a closed shell's last filled and first empty orbitals lay close in energy and were at least partly localised, our DFT code relaxed it in r²SCAN+rVV10 both without spin and as a triplet. For the charge of −1, where they lay 0.40 eV apart, the triplet was then relaxed in VASP too, and there it lies 0.13 eV lower than the closed shell, and so takes its place. So the spin at −1 is unsure in r²SCAN+rVV10. Our DFT code then ran DD-RSH-CAM on both spins, each held at its own structure in r²SCAN+rVV10. The higher spin's energy is VASP's for the closed shell plus our DFT code's difference, and its atoms' spins are our DFT code's, by Hirshfeld's partition. In DD-RSH-CAM the triplet at −1 is 0.12 eV lower than the closed shell, and takes its place. That is too near for DD-RSH-CAM to settle the spin. No state with opposed spins and no net moment was sought.", "At a charge of +1, DD-RSH-CAM leaves a force of 0.8 eV/Å, net of any in the perfect cell, on an atom, so that state might gain up to some tenths of an eV by relaxing.", "Each charge's spin was chosen at a k-point that splits degenerate levels, and in PBEsol unless another came close there or a triplet was run as above, so a higher one may be the true one. Only the nearest neighbours are listed, so longer bonds may be left out."]}, "run_times": {"this_property": ["Our DFT code, r²SCAN DFPT permittivity and Born charges with their ground state (48 atoms, 12 k-points, further k-points of its own for the field's response): 2.5 min on 16 vCPUs (AMD EPYC).", "Our DFT code, RPA@r²SCAN dielectric matrix at one q-point with its ground state (48 atoms, 1 k-point, 5,650 empty bands, 100 eV screening cutoff): 18 min on 16 vCPUs (AMD EPYC).", "Our DFT code, DD-RSH-CAM single point (48 atoms, 4 k-points): 3.5 min on 32 vCPUs (AMD EPYC).", "Our DFT code, DD-RSH-CAM's screened stand-in single point with band energies (48 atoms, 4 k-points, bands at 3 k-points): 17 min on 32 vCPUs (Intel Xeon).", "Our DFT code, r²SCAN single point, 2 runs (48 atoms): 24 s (36 k-points) and 37 s (12 k-points) on 16 vCPUs.", "Our DFT code, r²SCAN single point with band energies, 2 runs (48 atoms, 12 k-points): 36 s (bands at 38 k-points) and 37 s (bands at 37 k-points) on 16 vCPUs (AMD EPYC).", "Our DFT code, HSE06 single point with band energies (48 atoms, 4 k-points, bands at 3 k-points): 15 min on 32 vCPUs (Intel Xeon).", "Our DFT code, r²SCAN single point with band energies (48 atoms, 16 k-points, bands at 4 k-points): 39 s on 16 vCPUs (Intel Xeon).", "Our DFT code, r²SCAN DFPT Γ-point phonons, permittivity and Born charges with their ground state (48 atoms, 12 k-points, further k-points of its own for the field's response): 15 min on 16 vCPUs (Intel Xeon).", "pydefect, finite-size charge corrections, 17 runs: 2 to 4 s each on 4 vCPUs (AMD EPYC), summing to 48 s.", "Our DFT code, r²SCAN+rVV10 relaxation of a supercell's atoms, to compare its spins (96 atoms, 1 k-point, 3 steps): 6.2 min on 4 vCPUs (Intel Xeon).", "Our DFT code, r²SCAN+rVV10 relaxation of a supercell's atoms, to compare its spins (96 atoms, 1 k-point, spin-polarised, 9 steps): 11 min on 16 vCPUs (Intel Xeon).", "Our DFT code, DD-RSH-CAM single point of a supercell, to compare its spins (96 atoms, 1 k-point): 13 min on 4 vCPUs (Intel Xeon).", "Our DFT code, DD-RSH-CAM single point of a supercell, to compare its spins (96 atoms, 1 k-point, spin-polarised): 6.0 min on 16 vCPUs (Intel Xeon).", "Its runs, timed or not, include those on the perfect crystal, and the semilocal search for the defect's structures."]}}